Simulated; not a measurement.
{"formula": "Au4InGe", "space_group": "C2/m", "property": "optical response and colour of a metal", "method": {"name": "r²SCAN", "program": "dft", "known_error": "In our tests on 21 metals, its reflectance near 633 nm missed the measured one by 4 percentage points in the median, but by 19 to 28 in copper, TiN and AuAl₂, and in an earlier test by 38 in VN."}, "notes": ["The spectrum is that of independent particles, without local fields or spin–orbit coupling. The free electrons' damping isn't calculated, but taken as 0.1 eV. The transitions between bands are smeared by 0.1 eV, and their lifetimes, which would smooth peaks and dips, are left out.", "A reflectance is a flat surface's at normal incidence, and the colour is that of its mirror reflection in daylight. They and ε are means over polarisations. The film is free-standing and has that mean ε, and the sunlight is AM1.5G. The sphere is far smaller than the wavelength, and a value for a range is a mean over photon energy.", "r²SCAN puts the filled d bands of Au too high, so any transitions from them begin too low, in a true metal by some tenths of an eV.", "The lowest plasmon is taken as the first energy at which ε₁ rises through zero with an ε₂ under 2, or under 5 if that zero is sharp. The strongest peak of energy loss can lie far higher. Over 8 eV ε₁ often grazes zero, so the plasmon can be many eV wide, and another zero could have counted. Its energy hasn't been tested against measurement."], "structure": {"cell": {"a": 10.748, "b": 7.475, "c": 6.096, "beta": 99.39}, "sites": [["Au", "4g", 0, 0.1871, 0], ["Au", "4i", 0.2247, 0, 0.1855], ["Au", "8j", 0.1226, 0.2924, 0.4337], ["In", "4i", 0.1712, 0, 0.7255], ["Ge", "4i", 0.4558, 0, 0.1943]], "relaxed_in": "r²SCAN", "starting_structure": "a calculated one from the Alexandria database"}, "values": {"unscreened_plasma_energy_of_free_electrons_eV": 4.4, "least_unscreened_plasma_energy_over_polarisations_eV": 3.44, "polarisation_of_plasmon_and_onset": "in the direction in which the crystal conducts best", "lowest_plasmon_eV": 10.49, "interband_onset_eV": null, "reflectance_percent": {"450 nm": 65, "550 nm": 67, "633 nm": 70, "650 nm": 70}, "permittivity_at_633_nm": {"ε1": -14, "ε2": 22}, "interband_ε2": {"0.5 eV": 109, "0.75 eV": 68, "1 eV": 48, "1.25 eV": 45, "1.5 eV": 34, "2 eV": 21, "3 eV": 10, "5 eV": 5.0}, "plasmonic_quality_−ε1/ε2_at_633_nm": 0.62, "colour_CIELAB": {"L*": 86, "a*": 1, "b*": 2, "C*": 2}, "sunlight_absorbed_by_an_opaque_piece_percent": 30, "daylight_through_a_10_nm_film_percent": 21, "width_of_hyperbolic_range_eV": 0.0, "absorption_of_a_small_sphere_in_water_um2_per_um3": {"400 to 700 nm": 15, "700 to 1350 nm": 3.3}, "mean_interband_ε2_from_800_to_2500_nm": 57}, "ground_state": {"method": "r²SCAN", "program": "dft", "energy_above_hull_meV_per_atom": 69, "magnetic_order": "none"}, "notes_on_the_results": {"notes": ["The free electrons' plasma energy is 4.40 eV (5.2 at 29° from a, 4.4 at 38° from c and 3.4 along b). The plasmon is given for light polarised in the direction in which the crystal conducts best. With the transitions between bands, the lowest plasmon lies at 10.49 eV, where that polarisation's ε₁ rises through zero and ε₂, with the free electrons' part, is 1.8.", "For light polarised in the direction in which the crystal conducts best, the ε₂ of the transitions between bands is already over 1 at 0.3 eV, the lowest energy that is looked at, so no onset is given. A clear window, in which it stays under 1 just above the plasmon, is looked for only where the plasmon lies under 5 eV.", "At 633 nm, by axis, ε is −20 + 19i at 19° from c, −13 + 22i at 29° from a and −8.4 + 25i along b. Depending on the polarisation, the reflectance runs from 64 to 75%, a contrast of 10 points by the unrounded values.", "The absorption of a small sphere of it in water has no strong, clear peak between 0.5 and 5 eV, but rises to 99 μm² per μm³ by 5 eV. The sphere's plasmon needs ε₁ near −3.5 and a small ε₂.", "From 0.97 eV to 1.24 eV, ε₁ is negative for one polarisation and positive for another. But to count as hyperbolic it has to be larger in size than ε₂ in both, and no such range is 0.05 eV wide. Within that stretch it comes nearest at 1.12 eV, where ε is −33 + 44i at 29° from a and 4.7 + 49i along b."]}, "run_times": {"this_property": ["r²SCAN single point with independent-particle optics (12 atoms, 256 k-points, 64-point k-mesh for the optics, 175 bands, k·p interpolation between the k-points): 97 s on 16 vCPUs (Intel Xeon)."]}}